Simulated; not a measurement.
{"formula": "TaSe4", "space_group": "P4/mcc", "property": "electron–phonon coupling and superconductivity", "method": {"name": "An attempt at harmonic phonons and their coupling to the electrons by linear response in r²SCAN, without spin–orbit coupling", "program": "dft", "known_error": "In our tests, several metals that have been made had an imaginary phonon in PBEsol, and of the 48 that didn't, three had one in r²SCAN."}, "structure": {"cell": {"a": 5.968, "c": 6.433}, "sites": [["Ta", "2a", 0, 0, 0.25], ["Se", "8m", 0.1338, 0.3333, 0]], "relaxed_in": "r²SCAN", "starting_structure": "a calculated one, made by putting other elements into a structure from the Materials Project or the Crystallography Open Database and relaxing it with the learned potential PET-OMat"}, "values": {"electron_phonon_coupling_lambda": null, "superconducting_temperature_K": null}, "ground_state": {"method": "r²SCAN", "program": "dft", "energy_above_hull_meV_per_atom": 46, "magnetic_order": "none"}, "notes_on_the_results": {"notes": ["No value is given. In r²SCAN it has an imaginary harmonic phonon, of 3.9i meV at q = (0.25, 0.25, 0.5) in the reciprocal axes of the cell that is given. The crystal may distort, or be held by its atoms' own motion, or the functional may be wrong. A mode this small can also come from too few k-points. Over the two modes of that frequency, Ta has 64% of the atoms' mean square displacement and Se 36%. That displacement is 75% along c and 25% in the plane of a and b. Of the mean square motion between Ta and its nearest neighbours (Se), 15% is along the bonds and the rest across them. Spin–orbit coupling is left out, which may matter with Ta."]}, "run_times": {"this_property": ["r²SCAN single point, 2 runs (10 atoms): 8 s (36 k-points) and 21 s (360 k-points) on 4 vCPUs (Intel Xeon).", "r²SCAN relaxation (10 atoms, 192 k-points, 2 steps): 4 s on 16 vCPUs (AMD EPYC).", "r²SCAN DFPT electron–phonon coupling with its ground state, Boltzmann resistivity and Eliashberg equations, stopped early after an imaginary phonon (10 atoms, 216 k-points, 8-point q-mesh): 88 s on 60 vCPUs (Intel Xeon).", "Together these used 91 vCPU-minutes."]}}